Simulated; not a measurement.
{"title": "A matched pair for the selective deposition of Ru: Ru(EtCp)₂, with no inhibitor, on NH-covered TaN and on SiOCH", "precursor": "Ru(EtCp)₂ [bis(ethylcyclopentadienyl)ruthenium]", "co-reactant": "H₂ [hydrogen]", "series": ["Selective deposition: Ru(EtCp)₂ [bis(ethylcyclopentadienyl)ruthenium], with no inhibitor, on two surfaces. The first is each member in turn, and the second is methylated amorphous SiO₂ (a model of SiOCH), with 2.8 Si–CH₃ and 1.4 OH per nm²"], "method": "Plane-wave PAW DFT, on periodic slabs. Learned potentials quenched any glass and proposed the poses and paths, and r²SCAN+rVV10 refined the lowest, so it gives the structures, bond lengths and charges. The other functionals' energies are single points on those structures, with hybrids only where the slab has a gap. A lower pose or path may exist, and only a few sorts of first reaction were searched.", "known_errors": "Such calculations failed our test of whether they predict a measured selectivity. A kinetic rule, which we fixed beforehand, turned their energies into a call of growth on one surface, on the other, or with no selectivity. It was right for 22 of 50 published cases (44%), where always saying “no selectivity” is right for 25. Of the 25 selective cases it got 6 and had 3 backwards, and it called 9 of the other 25 selective. Where all the functionals agreed it was right for 19 of 38. On 24 further cases it got 11, as does that same guess. This tests the slabs, the energies and that rule together, and says nothing of any one energy's accuracy. The simpler comparisons of rates that are given here weren't tested themselves, and neither they nor the methods' agreement should be read as a forecast of whether or where a film grows. Each surface is one small, ideal patch, which is taken to stay as it is. A rate is that of the most reactive site that was found, however scarce, so a face with few such sites can seem as reactive as one with many. Steps, grain boundaries, dirt, later reactions, the precursor's decomposition in the gas and the growth of nuclei are left out, so a ratio of first steps' rates isn't a film's selectivity. This method's transition states missed our check against measurements: r²SCAN+rVV10 put 18 of 19, mostly of small molecules on silicon and metals, lower against the gas than experiments do, and was off by 0.38 eV on average (76% of their mean size, or 3.7 decades in a rate at 250 °C), and rev-vdW-DF2 by 0.30 eV (59%). A second check judged r²SCAN+rVV10's mean errors by pass marks that we fixed beforehand. Its measurements are mostly of small molecules, and its desorptions mostly of weakly bound ones, near 200 K. The 55 free-energy barriers to desorption from metals were 22% off, mostly too high, which passes, but is no better than guessing one value for all (rev-vdW-DF2 was 30% off, mostly too low, and misses). Without Au and Ag r²SCAN+rVV10's error is 32%, which would miss. The 31 on bare oxides and graphite were 18% off, which passes (rev-vdW-DF2 was 29% off, and misses). The 20 prefactors of desorption were 1.5 decades off, mostly too high, which only just passes, but is no better than guessing one value for all. The 16 free-energy barriers to a first reaction on metals were 26% off, mostly too low, which misses (rev-vdW-DF2 was 26% off, mostly too low, and misses). The 14 free-energy barriers to a layer's decomposition on metals were 51% off, mostly too high, which misses, and is no better than guessing one value for all (rev-vdW-DF2 was 50% off, and misses). The worst was four times too high, in a perfect layer that left its fragments no free site, and 3 more layers gave no value. The 10 chances that a precursor reacts at a collision were 4.2 decades off, too high in 8, which misses, and is no better than guessing one value for all (rev-vdW-DF2 was 4.0 decades off, too high in 8, and misses). About half of those references are our estimates from the dose that saturates a face, whereas the calculation is for its best site. The 12 chances that H₂ or CH₄ reacts at a collision with a metal were 1.6 decades off, too high in 12, which passes (rev-vdW-DF2 was 1.0 decades off, too high in 10, and passes). The 43 full layers' densities were 27% off, which misses. On metals the outcome was right for 42 of 43 molecules that react on heating, and 18 of 27 that leave whole, which misses. Another 5 of its slowest cases hadn't ended. No rate was checked for a precursor of Mo, Ru or Hf, on a native oxide, or for any precursor on a layer. The SiOCH slab may not be in its lowest form. ", "definitions": "Energies are electronic ones, in eV, with no zero-point term. A binding energy, a top and a reaction energy count from the surface and the molecule apart, and are negative where they lie lower. A reaction's top is its highest saddle, or what stands in for one, and its products may lie higher still. Its barrier is that top above the whole molecule's bound state, as it's given. No barrier was searched between that state and the gas or a path's start, so the desorption barrier is taken as the binding's size. A reaction's values are those of the site where its path was followed, and its product may lie lower at another. A table of the fastest reaction's rates takes each method's own fastest at each temperature. A star marks what is bound to the surface, and ·H a molecule or ligand that has taken up a hydrogen.", "rates": {"about": "Rates are by transition-state theory, from each named method's energies on r²SCAN+rVV10's structures, with a value for each temperature. The spread is the range of the methods' logarithms. rev-vdW-DF2 and optB88-vdW are close kin, so their agreement shows little. Gases are ideal, with their translation, rigid rotation, symmetry number and spin. Calculated vibrations are r²SCAN+rVV10's harmonic ones, of the whole molecule and of the surface's light atoms that it engages. A small imaginary one counts as real, and any under 50 cm⁻¹ is raised to that. Every site is taken to cover 0.2 nm², to match the calculated one, to ignore its neighbours and to trap each molecule that strikes it while it's empty. Desorption follows from that by detailed balance. “At once” marks a constant over kT/h, about 10¹³ s⁻¹, where this theory fails and no spread is given. A reaction's rate is how fast an unreacted site is converted for good, if that were its only reaction. A product can fall back until its by-product leaves, or until a further step uses it up, which is assumed to take a second. Only the time that a site spends unreacted is counted, so a rate can exceed that step's. The rate includes the wait for a molecule, so it can't exceed the collisions, and methods that all reach that limit may still differ on the barrier. Tunnelling, other conformers and a weakly bound molecule's free gliding are left out, so the spread isn't the whole error. These are single steps on an ideal face, and not rates of growth.", "celsius": [150, 250, 350], "pressures_Pa": {"precursor": 10, "co-reactant": 100}}, "surfaces": {"NH-covered TaN": {"is": "θ-TaN(0001), with a full layer of NH in the places of the next N", "note": "θ-TaN has the structure of WC, and isn't the usual hexagonal phase, ε. Barrier films are mostly cubic or amorphous. The full, ordered layer is an idealised ending.", "work_function_eV": {"r²SCAN+rVV10": 2.92}}, "SiOCH": {"is": "methylated amorphous SiO₂ (a model of SiOCH), with 2.8 Si–CH₃ and 1.4 OH per nm²", "note": "This is one patch of 1.5 nm² of one glass, whose sites differ from each other and from other patches'. It has strained small rings, and hollows about 5 Å deep. Its methyls are all on top, where a real low-k film also has them inside, and often pores.", "slab's_band_edges_from_the_vacuum_eV": {"r²SCAN+rVV10": {"highest_filled": -7.73, "lowest_empty": -1.43}, "HSE06-D3(BJ)": {"highest_filled": -8.57, "lowest_empty": -1.24}}}}, "precursor_on_the_clean_surfaces": {"NH-covered TaN": {"cell": "0.89 nm², 108 atoms before the gas, 3×3 k-points and 510 eV", "doubts": ["Some of these results are doubtful; see the notes after them."], "whole_molecule": {"held_by": "no bond or hydrogen bond, going by distances", "shortest_distances_Å": {"its H to the face's H": 1.92}, "bader_charge_of_the_bound_molecule_e": -0.01, "binding_energy_eV": {"r²SCAN+rVV10": -1.05, "rev-vdW-DF2": -0.88, "optB88-vdW": -1.19, "spread": "0.31 eV (30%)"}, "vibrations": "calculated", "desorption": {"log10_prefactor_per_second_at_250_C": 17.6, "log10_rate_constant_per_second": {"r²SCAN+rVV10": [6.2, 8.4, 9.9], "rev-vdW-DF2": [8.2, 10.0, 11.2], "optB88-vdW": [4.5, 7.0, 8.7], "spread": [3.7, 3.0, 2.5]}}}, "fastest_reaction_by_r²SCAN+rVV10_at_250_C": {"equation": "N–H* + Ru(EtCp)₂ → N–Ru(EtCp)* + EtCpH", "doubts": ["Some of these results are doubtful; see the notes after them."], "sort": "exchange of its EtCp with the face's N–H", "lengths_at_its_top_Å": {"N–H, parting": 1.66, "H–C, forming": 2.7, "Ru–N, forming": 2.29}, "barrier_eV": {"r²SCAN+rVV10": 3.48, "rev-vdW-DF2": 3.36, "optB88-vdW": 3.29, "spread": "0.19 eV (5%)"}, "top_eV": {"r²SCAN+rVV10": 2.43, "rev-vdW-DF2": 2.48, "optB88-vdW": 2.1, "spread": "0.38 eV (16%)"}, "reaction_energy_with_the_by_product_in_the_gas_eV": {"r²SCAN+rVV10": 1.55, "rev-vdW-DF2": 1.53, "optB88-vdW": 1.32, "spread": "0.23 eV (15%)"}, "the_same_with_the_product_settled_to_a_lower_form_which_the_rates_do_not_use_eV": {"r²SCAN+rVV10": 1.06, "rev-vdW-DF2": 1.13, "optB88-vdW": 0.97, "spread": "0.16 eV (15%)"}, "desorption_barrier_of_the_by_product_eV": {"r²SCAN+rVV10": 0.73, "rev-vdW-DF2": 0.64, "optB88-vdW": 0.89, "spread": "0.25 eV (34%)"}, "vibrations": "calculated", "log10_prefactor_per_second_at_250_C": 13.8, "notes_on_the_results": {"doubts": ["On its path the molecule comes near its periodic image, so the values include that contact."]}}, "log10_rate_of_the_fastest_reaction_per_site_per_second": {"r²SCAN+rVV10": [-28.2, -22.8, -19.1], "rev-vdW-DF2": [-28.7, -23.2, -19.4], "optB88-vdW": [-24.3, -19.5, -16.3], "spread": [4.4, 3.7, 3.1]}, "notes_on_the_results": {"doubts": ["The bound molecule comes within 2.9 Å of its periodic image, so its energy includes that contact.", "The single point of the bound molecule has a force of 0.14 eV/Å, where the run that made its structure had 0.02. That run had no spin, and the single point has moments."]}}, "SiOCH": {"cell": "1.45 nm², 109 atoms before the gas, 1×1 k-points and 540 eV", "whole_molecule": {"held_by": "no bond or hydrogen bond, going by distances", "shortest_distances_Å": {"its C to the face's H": 2.1}, "bader_charge_of_the_bound_molecule_e": 0.03, "binding_energy_eV": {"r²SCAN+rVV10": -0.84, "rev-vdW-DF2": -0.77, "optB88-vdW": -1.1, "HSE06-D3(BJ)": -0.97, "ωB97M-V": -0.9, "spread": "0.33 eV (39%)"}, "vibrations": "calculated", "desorption": {"log10_prefactor_per_second_at_250_C": 17.3, "log10_rate_constant_per_second": {"r²SCAN+rVV10": [8.6, 10.3, 11.4], "rev-vdW-DF2": [9.3, 10.9, 11.9], "optB88-vdW": [5.5, 7.8, 9.3], "HSE06-D3(BJ)": [7.0, 9.0, 10.3], "ωB97M-V": [7.8, 9.6, 10.8], "spread": [3.8, 3.1, 2.6]}}}, "fastest_reaction_by_r²SCAN+rVV10_at_250_C": {"equation": "O–H* + Ru(EtCp)₂ → O–Ru(EtCp)* + EtCpH", "doubts": ["Some of these results are doubtful; see the notes after them."], "sort": "exchange of its EtCp with the face's O–H", "lengths_at_its_top_Å": {"O–H, parting": 1.24, "H–C, forming": 1.35, "Ru–O, forming": 2.17}, "barrier_eV": {"r²SCAN+rVV10": 2.02, "rev-vdW-DF2": 1.98, "optB88-vdW": 1.91, "HSE06-D3(BJ)": 2.21, "ωB97M-V": 2.35, "spread": "0.44 eV (22%)"}, "top_eV": {"r²SCAN+rVV10": 1.18, "rev-vdW-DF2": 1.2, "optB88-vdW": 0.81, "HSE06-D3(BJ)": 1.24, "ωB97M-V": 1.44, "spread": "0.63 eV (53%)"}, "reaction_energy_with_the_by_product_in_the_gas_eV": {"r²SCAN+rVV10": 1.98, "rev-vdW-DF2": 1.89, "optB88-vdW": 1.57, "HSE06-D3(BJ)": 1.96, "ωB97M-V": 2.02, "spread": "0.45 eV (23%)"}, "desorption_barrier_of_the_by_product_eV": {"r²SCAN+rVV10": 1.73, "rev-vdW-DF2": 1.62, "optB88-vdW": 1.71, "HSE06-D3(BJ)": 1.57, "ωB97M-V": 1.57, "spread": "0.16 eV (9%)"}, "vibrations": "calculated", "log10_prefactor_per_second_at_250_C": 12.2, "notes_on_the_results": {"doubts": ["A stretch of its way has no located saddle, and a higher one may lie there."]}}, "log10_rate_of_the_fastest_reaction_per_site_per_second": {"r²SCAN+rVV10": [-18.6, -14.5, -11.5], "rev-vdW-DF2": [-17.8, -13.6, -10.9], "optB88-vdW": [-13.9, -10.6, -8.3], "HSE06-D3(BJ)": [-18.7, -14.3, -11.4], "ωB97M-V": [-19.5, -15.1, -12.5], "spread": [5.6, 4.5, 4.2]}}}, "co_reactant_on_the_clean_surface": {"NH-covered TaN": {"cell": "0.89 nm², 108 atoms before the gas, 3×3 k-points and 510 eV", "whole_molecule": {"held_by": "no bond or hydrogen bond, going by distances", "shortest_distances_Å": {"its H to the face's H": 2.27}, "bader_charge_of_the_bound_molecule_e": 0.0, "binding_energy_eV": {"r²SCAN+rVV10": -0.06, "rev-vdW-DF2": -0.05, "optB88-vdW": -0.07, "spread": "0.02 eV"}, "vibrations": "calculated", "desorption": {"log10_rate_constant_per_second": {"r²SCAN+rVV10": ["at once", "at once", 13.0], "rev-vdW-DF2": ["at once", "at once", 13.0], "optB88-vdW": ["at once", 12.9, 12.9], "spread": [null, null, 0.1]}}}, "reactions": "None was found, of the sorts that are searched."}}, "co_reactant_on_what_the_precursor_leaves_at_250_C": {"SiOCH": {"the_fragment": "It's the product of O–H* + Ru(EtCp)₂ → O–Ru(EtCp)* + EtCpH. The fragment is taken as given. By r²SCAN+rVV10 at 250 °C and 10 Pa it forms at 10^-14.5 s⁻¹ for each site. That first reaction has doubts of its own. An atom that is called the face's may be the fragment's.", "cell": "1.45 nm², 125 atoms before the gas, 1×1 k-points and 540 eV", "whole_molecule": {"held_by": "2 bonds between its H and the face's Ru", "shortest_distances_Å": {"its H to the face's Ru": 1.72}, "its_most_stretched_bond": "H–H, by 15%", "bader_charge_of_the_bound_molecule_e": -0.03, "binding_energy_eV": {"r²SCAN+rVV10": -0.53, "rev-vdW-DF2": -0.43, "optB88-vdW": -0.41, "HSE06-D3(BJ)": -0.53, "ωB97M-V": -0.49, "spread": "0.12 eV (23%)"}, "vibrations": "calculated", "desorption": {"log10_prefactor_per_second_at_250_C": 15.3, "log10_rate_constant_per_second": {"r²SCAN+rVV10": [10.1, 11.1, 11.8], "rev-vdW-DF2": [11.3, 12.1, 12.6], "optB88-vdW": [11.5, 12.2, 12.7], "HSE06-D3(BJ)": [10.1, 11.1, 11.8], "ωB97M-V": [10.6, 11.5, 12.1], "spread": [1.4, 1.1, 0.9]}}}, "fastest_reaction_by_r²SCAN+rVV10_at_250_C": {"equation": "Ru(EtCp)* + H₂ → RuH* + EtCpH", "doubts": ["Some of these results are doubtful; see the notes after them."], "sort": "transfer of its hydrogen to the fragment's EtCp", "lengths_at_its_top_Å": {"H–H, parting": 2.02, "H–C, forming": 1.5, "Ru–H, forming": 1.54}, "reaction_energy_with_the_by_product_in_the_gas_eV": {"r²SCAN+rVV10": 3.14, "rev-vdW-DF2": 3.48, "optB88-vdW": 3.49, "HSE06-D3(BJ)": 3.05, "ωB97M-V": 3.08, "spread": "0.44 eV (14%)"}, "the_same_with_the_product_settled_to_a_lower_form_which_the_rates_do_not_use_eV": {"r²SCAN+rVV10": 3.03, "rev-vdW-DF2": 3.35, "optB88-vdW": 3.36, "HSE06-D3(BJ)": 2.93, "ωB97M-V": 2.91, "spread": "0.45 eV (15%)"}, "desorption_barrier_of_the_by_product_eV": {"r²SCAN+rVV10": 3.23, "rev-vdW-DF2": 3.51, "optB88-vdW": 3.51, "HSE06-D3(BJ)": 3.06, "ωB97M-V": 2.91, "spread": "0.60 eV (19%)"}, "vibrations": "calculated", "log10_prefactor_per_second_at_250_C": 13.3, "notes_on_the_results": {"doubts": ["By r²SCAN+rVV10 at 250 °C its product mostly falls back, so its rate rests on the assumed further step, and would be higher if that is quicker.", "Another proposed path, which might be lower, came to nothing in DFT.", "The total spin changes on its way, and that crossing wasn't calculated."]}}, "other_reactions": [{"equation": "Ru(EtCp)* + H₂ → RuH(EtCp)* + H*, with that H on an atom that held the fragment", "doubts": ["Some of these results are doubtful; see the notes after them."], "r²SCAN+rVV10": {"reaction_energy_eV": 0.22}, "notes_on_the_results": {"doubts": ["At 250 °C its product mostly falls back.", "Its reaction energy is that of a lower form of the product, to which no way was calculated."]}}]}}, "comparison": {"about": "These are calculated steps on ideal slabs, and no forecast of whether or where a film grows, even where the methods agree. A rule that we built on such steps called 22 of 50 published cases of selective deposition rightly (44%), where always saying “no selectivity” gets 25. What follows comes from the same states as the rates above. The precursor's uptake is how often an empty site gains it for at least a second. Where the bound molecule stays that long, every collision is assumed to count, less any that a calculated saddle before that state turns back. Otherwise it's the collisions times the chance of its likeliest reaction that leaves its central atom there. It has a range where a product can fall back or carry that atom off, or where the whole molecule, if it ignored its neighbours, would fill most sites but leaves within a second, as the further step that uses that state up takes a second or no time. Where r²SCAN+rVV10 has a by-product leave within that second, its calculated exit is the further step, and gives no range.", "log10_of_the_precursor's_uptake_on_NH-covered TaN_over_that_on_SiOCH": {"r²SCAN+rVV10": ["-13.5 to -9.5", -8.3, -7.6], "rev-vdW-DF2": ["-13.8 to -10.9", -9.6, -8.5], "optB88-vdW": ["-13.9 to -10.2", -8.9, -8.1], "spread": [1.4, 1.3, 0.9]}, "at_250_C": "By r²SCAN+rVV10, on NH-covered TaN the precursor is taken up by reacting (N–H* + Ru(EtCp)₂ → N–Ru(EtCp)* + EtCpH), at under 10^-10 s⁻¹. On SiOCH the precursor is taken up by reacting (O–H* + Ru(EtCp)₂ → O–Ru(EtCp)* + EtCpH), at under 10^-10 s⁻¹. On SiOCH part of that reaction's way has no calculated top, so the rate may be too high. Its calculated uptake is at least tenfold faster on SiOCH by all 3 methods. It's under 10^-4 s⁻¹ on both by all 3 methods."}, "run_times": {"about": "Measured hours of all the calculations that this pair draws on, most of which other records share. A card is a GPU.", "programs": ["dft", "dft", "PET-MAD-S 1.6.0", "dft-python", "simple-dftd3 1.7"], "r²SCAN+rVV10": {"core_hours": 1867.98, "card_hours": 0.04}, "rev-vdW-DF2": {"core_hours": 57.31}, "optB88-vdW": {"core_hours": 65.35}, "HSE06-D3(BJ)": {"core_hours": 10.07, "card_hours": 0.12}, "ωB97M-V": {"core_hours": 32.08, "card_hours": 0.28}, "searches, and other runs": {"core_hours": 213.59, "card_hours": 0.1}}}